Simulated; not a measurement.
{"formula": "AuF3", "space_group": "P6_122", "property": "Mössbauer parameters", "of": {"nucleus": "197Au"}, "method": {"name": "r²SCAN+rVV10", "program": "dft", "known_error": "Those of linear gold(I) were 11 to 38% too small, and those of square-planar gold(III) up to 1.9 mm/s off, most of all where the measured one is near zero."}, "notes": ["Spin–orbit coupling is left out, which can move the gradients at and beside Au. In our tests it moved some heavy elements' by next to nothing, and Bi's in Bi₂Se₃ by over half.", "The remaining notes are on the crystal's structure and ground state.", "In our tests on compounds of Rh, Ir, Pd, Pt or Au with oxygen or a halogen, the gap in r²SCAN+rVV10 was typically 30 to 50% narrower than HSE06's, which may itself be too wide.", "With spin–orbit coupling a gap in r²SCAN+rVV10 is usually too narrow, so it needn't be nearer the real one than the gap without."], "values": {"sites": {"Au": {"isomer_shift_mm_per_s": null, "quadrupole_splitting_mm_per_s": -3.64, "Vzz_1e21_V_per_m2": -34.3, "asymmetry": 0.02, "Vzz_axis": "at 87° to its shortest bond (to F)"}}}, "structure": {"cell": {"a": 4.981, "c": 16.574}, "sites": [["Au", "6b", 0.235, 0.47, 0.25], ["F", "6a", 0.1426, 0, 0], ["F", "12c", 0.2214, 0.5414, 0.6623]], "relaxed_in": "r²SCAN+rVV10", "starting_structure": "a calculated one from the Materials Project"}, "ground_state": {"method": "r²SCAN+rVV10", "program": "dft", "energy_above_hull_meV_per_atom": 0, "magnetic_order": "none"}, "notes_on_the_results": {"notes": ["The parameters are for atoms at rest. Velocities are for the γ ray of 77.3 keV. The splitting has the sign of eQVzz, for the ground level's tabulated quadrupole moment Q of +547 mb (Stone, IAEA, INDC(NDS)-0833, 2021).", "At Au the isomer shift comes out as −1.44 mm/s.", "By Löwdin's projections in the DFT code, Au's d orbitals hold 8.83 electrons, and dxy + dx²−y² − (dxz + dyz)/2 − dz² is −0.89, with z along the axis of Vzz. These counts move charge from anions to cations, so they compare only between sites with like neighbours, and to about 0.03 electron. A positive imbalance makes Vzz more positive, but uneven p orbitals, which aren't counted, often outweigh it.", "The isomer shift is against a source in Pt, from the density at the nucleus by a straight line that is fitted to the measured shifts of 12 sites. It misses those by nearly a fifth of their range, so the shift isn't given as a value."]}, "run_times": {"this_property": ["r²SCAN+rVV10 single point with electric field gradients (24 atoms, 192 k-points): 21 s on 4 vCPUs (Intel Xeon).", "r²SCAN+rVV10 single point (24 atoms, 192 k-points): 15 s on 16 vCPUs (AMD EPYC).", "Together these used 5.4 vCPU-minutes."]}}